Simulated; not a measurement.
{"formula": "Sr7W4O19", "space_group": "C2/m", "property": "elastic stiffness", "method": {"name": "r²SCAN, from the stresses under strains of about 1% with the atoms relaxed, at 0 K", "program": "dft", "known_error": "In our tests of r²SCAN on semiconductors and insulators without moments, the bulk modulus was typically 6% from the measured one (167 crystals), and the shear modulus 4%, mostly too high (57)."}, "notes": ["The constants are the independent ones, in Voigt's notation, with x along a and y in the plane of a and b.", "The first three moduli are a polycrystal's, as Hill's means of Reuss's and Voigt's bounds, and they give the sound speeds and the Debye temperature. The hydrostatic bulk modulus is a single crystal's, in the limit of zero pressure. The minimum conductivity is Cahill's estimate of what vibrations alone would carry in the same solid fully disordered, at high temperature, and isn't the crystal's.", "An elastically stable crystal can still have unstable vibrations.", "The values leave out spin–orbit coupling.", "The remaining notes are on the crystal's structure and ground state.", "In a wide-gap oxide of Ti, V, Nb, Ta, Mo or W, the gap in r²SCAN is typically 0 to 15% below the measured edge of absorption, by our tests."], "values": {"bulk_modulus_GPa": 113, "shear_modulus_GPa": 51.7, "young_modulus_GPa": 135, "poisson_ratio": 0.3, "elastically_stable": true, "elastic_constants_GPa": {"C11": 191, "C12": 60.7, "C13": 66.8, "C22": 210, "C23": 74.2, "C33": 218, "C44": 49.0, "C55": 70.0, "C66": 27.1, "C15": -4.9, "C25": -9.8, "C35": 4.5, "C46": 12.4}, "density_g_per_cm3": 6.91, "hydrostatic_bulk_modulus_GPa": 113, "bulk_modulus_bounds_GPa": [113, 114], "shear_modulus_bounds_GPa": [46.2, 57.1], "universal_anisotropy_index": 1.2, "bulk_over_shear_modulus": 2.19, "young_moduli_along_x_y_z_GPa": [163, 175, 179], "linear_compressibilities_along_x_y_z_per_TPa": [3.43, 2.89, 2.54], "longitudinal_sound_speed_km_per_s": 5.13, "transverse_sound_speed_km_per_s": 2.73, "mean_sound_speed_km_per_s": 3.05, "debye_temperature_K": 384, "minimum_lattice_thermal_conductivity_W_per_m_K": 1.1}, "structure": {"cell": {"a": 13.728, "b": 5.597, "c": 10.442, "beta": 98.17}, "sites": [["Sr", "2a", 0, 0, 0], ["Sr", "4i", 0.0829, 0, 0.6615], ["Sr", "4i", 0.2924, 0, 0.9125], ["Sr", "4i", 0.3604, 0, 0.5474], ["W", "4i", 0.1748, 0, 0.2825], ["W", "4i", 0.4638, 0, 0.1808], ["O", "2b", 0, 0.5, 0], ["O", "4i", 0.1007, 0, 0.4277], ["O", "4i", 0.1949, 0, 0.1118], ["O", "4i", 0.4535, 0, 0.3559], ["O", "8j", 0.0713, 0.2598, 0.2149], ["O", "8j", 0.1219, 0.2549, 0.8706], ["O", "8j", 0.2426, 0.2582, 0.6539]], "relaxed_in": "r²SCAN", "starting_structure": "a calculated one from the Materials Project"}, "ground_state": {"method": "r²SCAN", "program": "dft", "energy_above_hull_meV_per_atom": 0, "magnetic_order": "none"}, "run_times": {"this_property": ["r²SCAN relaxation in a fixed cell for the elastic constants, 9 runs (30 atoms, 60 k-points): from 22 s (7 steps) to 56 s (8 steps) on 16 vCPUs (AMD EPYC), summing to 5.3 min."]}}